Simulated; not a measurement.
{"formula": "Hf2AuIn", "space_group": "P4/mmm", "property": "plasma frequency and Fermi velocity", "method": {"name": "r²SCAN", "program": "The DFT code and BoltzTraP2 26.3.1", "known_error": "In our tests on 28 metals, its plasma frequencies missed the measured ones by 13% in the median and were mostly too high, most of all in the magnets Fe and FeSn, at 1.7 and 2.6 times the measured."}, "notes": ["BoltzTraP2 interpolated the bands from 243 irreducible k-points. The sums over the Fermi surface are at 300 K, without spin–orbit coupling. The plasma frequency is Drude's, unscreened. All electrons are taken to have one mean free path λ, which isn't calculated. Correlations that make electrons heavier are left out."], "values": {"plasma_frequency_eV": 4.79, "rms_fermi_velocity_1e5_m_per_s": 5.23, "resistivity_times_mean_free_path_1e-16_ohm_m2": 11.9, "lowest_plasma_frequency_eV": 4.13, "highest_plasma_frequency_eV": 5.08, "resistivity_times_mean_free_path_along_best_axis_1e-16_ohm_m2": 10.1, "resistivity_times_mean_free_path_along_worst_axis_1e-16_ohm_m2": 18.2}, "structure": {"cell": {"a": 3.101, "c": 8.393}, "sites": [["Hf", "2g", 0, 0, 0.2348], ["Au", "1c", 0.5, 0.5, 0], ["In", "1d", 0.5, 0.5, 0.5]], "relaxed_in": "r²SCAN", "starting_structure": "a calculated one from the Alexandria database"}, "ground_state": {"method": "r²SCAN", "program": "dft", "energy_above_hull_meV_per_atom": 69, "magnetic_order": "none"}, "notes_on_the_results": {"notes": ["The plasma frequency is 5.08 eV in the ab plane and 4.13 along c, with a root mean square of 4.79. On their own k-mesh, these sums have 0.65 states per eV and atom at the Fermi level.", "The resistivity times λ is 10.1 × 10⁻¹⁶ Ω m² in the ab plane and 18.2 along c, with a harmonic mean of 11.9."]}, "run_times": {"this_property": ["r²SCAN single point with band energies, 3 runs (4 atoms, 588 k-points): from 12 s (bands at 105 k-points) to 14 s (bands at 320 k-points) on 4 vCPUs (AMD EPYC), summing to 40 s.", "BoltzTraP2, band interpolation and Boltzmann transport, 2 runs (4 atoms, 5 bands): 12 s (105 irreducible k-points) and 12 s (243 irreducible k-points) on 4 vCPUs (Intel Xeon).", "Together these used 4.3 vCPU-minutes."]}}